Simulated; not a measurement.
{"material": "amorphous B₀.₉Ti₀.₁O₁.₅₅ on InGaAs₂", "family": "amorphous insulators on silicon, germanium and other cubic channels", "design": {"channel": "InGaAs2", "host": "B", "guest": "Ti", "share": 0.1, "nitrogen": 0}, "what": "one periodic stack of amorphous B₀.₉Ti₀.₁O₁.₅₅ and InGaAs₂(001), with two interfaces", "formula": "Ga24In24Ti7As40B62O119", "method": "A stack is periodic, with two abrupt interfaces on InGaAs₂(001), and has no native oxide, interlayer, hydrogen or fixed charge. Both of the channel's faces end in Ga and In. The insulator has just enough extra anions to take the electrons of the faces' cut bonds. The channel is an unstrained, ordered cell of eight atoms, and not a random alloy. The insulator was melted and quenched between the faces by the learned potential PET-MAD, with every mass set to 25 u, under restraints that keep the channel whole, its back bonds free of anions, the anions apart and the film unpolarised. Then r²SCAN relaxed it for up to about eight steps at one k-point, with the channel's inner planes held, and lined up the two sides by the potentials at their atoms. The insulator's edges are medians over 6 cells of the glass alone, which PET-MAD quenched and r²SCAN relaxed. They are from PBE0 with 1/ε∞ of exact exchange, in one snapshot of PET-MAD's zero-point and 300 K vibrations. The channel's edges are HSE06's at r²SCAN's lattice, with the valence edge raised as spin–orbit coupling raises r²SCAN's. The code is our DFT code, but for the channel's lattice and spin–orbit shift and the glass's ε∞, which are VASP's.", "check_against_measurements": {"summary": "This method failed its check, against internal photoemission from one group on 12 channels and photoemission from seven groups on silicon. Between channels, a change in the insulator's conduction edge over the channel's valence edge was 0.68 eV off (root mean square), where 0.5 was allowed and predicting no change gives 0.70. A change of insulator was 0.69 eV off for electrons, against 0.64, and 0.87 for holes, against 0.92. Without silica, both were about twice as far off as predicting no change. Against internal photoemission, the conduction edges of insulators other than silica lay 0.5 eV too low on silicon, on average, and 0.5 eV too high on germanium. Barriers for holes were 0.7 eV too high on average, and Al₂O₃'s and HfO₂'s on silicon 0.9 to 2.3 eV too high. Nine of the alloy channels weren't compared, SiGe among them. The channel's gap, which the barrier for electrons subtracts, is unchecked, as are the density, the permittivity and the bonds.", "properties": {}}, "caveats": ["The potential feels no long-range field, and it sets where the ions near the interface end up, and so the interface's dipole. Melting eight pairs again in r²SCAN moved their mean barriers by up to 0.7 eV, and the standard errors leave that out.", "A stack has a gap if r²SCAN gives it over 0.3 eV at its one k-point. The others are averaged in, and the mean is unsound if they are the majority.", "By our own rule, a cell is partly crystallised if its cations' strongest Bragg peak is over half a perfect crystal's. Glassy ones have 0.15 to 0.4 of it, and some lie between.", "The hybrid's gaps of these glasses can miss those of real films by about 2 eV either way. Silica's is 9.9 eV against a measured 8.9 (Afanas'ev and Stesmans, 2000)."], "this_stack": {"electron_barrier_ev": 3.747, "hole_barrier_ev": 4.403, "r2scan_gap_at_one_k_point_ev": 1.642}, "mean_of_all_stacks": {"electron_barrier_ev": 3.968, "hole_barrier_ev": 4.183, "percent_with_a_gap": 100.0}, "partly_crystallised": false, "strongest_bragg_peak_of_the_cations": 0.128, "mean_atom_of_the_channel_faces": {"bonds_to_insulator_anions": 2.312, "bonds_to_insulator_cations": 0.062, "bonds_along_the_face": 0.0, "share_with_under_four_bonds": 0.0}, "largest_force_left_ev_angstrom": 0.097, "quench_ps": 14.1, "structure_from_learned_potential": {"lattice_angstrom": [[11.782, 0.0, 0.0], [0.0, 11.782, 0.0], [0.0, 0.0, 36.037]], "sites_fractional": [["Ga", 0.0071, 0.0069, 0.4], ["In", 0.2661, 0.2623, 0.4101], ["Ga", 0.0436, 0.4926, 0.4138], ["In", 0.2686, 0.7811, 0.4154], ["Ga", 0.5018, 0.997, 0.3949], ["In", 0.7232, 0.2251, 0.413], ["Ga", 0.4927, 0.5059, 0.4099], ["In", 0.7347, 0.7228, 0.3991], ["As", 0.1194, 0.3657, 0.3667], ["As", 0.3828, 0.1346, 0.3647], ["As", 0.1225, 0.8698, 0.3667], ["As", 0.3821, 0.6385, 0.3708], ["As", 0.6114, 0.3734, 0.3709], ["As", 0.8801, 0.1364, 0.3673], ["As", 0.6189, 0.8662, 0.361], ["As", 0.9069, 0.619, 0.3701], ["Ga", 0.9979, 0.2525, 0.326], ["In", 0.2486, 0.0005, 0.3263], ["Ga", 0.0021, 0.7482, 0.3267], ["In", 0.2509, 0.5041, 0.3289], ["Ga", 0.5044, 0.2552, 0.326], ["In", 0.7555, 0.0049, 0.326], ["Ga", 0.4953, 0.7454, 0.3248], ["In", 0.7553, 0.4995, 0.3299], ["As", 0.1151, 0.125, 0.2861], ["As", 0.385, 0.375, 0.2861], ["As", 0.1151, 0.625, 0.2861], ["As", 0.385, 0.875, 0.2861], ["As", 0.6151, 0.125, 0.2861], ["As", 0.885, 0.375, 0.2861], ["As", 0.6151, 0.625, 0.2861], ["As", 0.885, 0.875, 0.2861], ["Ga", 0.0, 0.0, 0.2452], ["In", 0.25, 0.25, 0.2452], ["Ga", 0.0, 0.5, 0.2452], ["In", 0.25, 0.75, 0.2452], ["Ga", 0.5, 0.0, 0.2452], ["In", 0.75, 0.25, 0.2452], ["Ga", 0.5, 0.5, 0.2452], ["In", 0.75, 0.75, 0.2452], ["As", 0.1151, 0.375, 0.2043], ["As", 0.385, 0.125, 0.2043], ["As", 0.1151, 0.875, 0.2043], ["As", 0.385, 0.625, 0.2043], ["As", 0.6151, 0.375, 0.2043], ["As", 0.885, 0.125, 0.2043], ["As", 0.6151, 0.875, 0.2043], ["As", 0.885, 0.625, 0.2043], ["Ga", 0.0, 0.25, 0.1635], ["In", 0.25, 0.0, 0.1635], ["Ga", 0.0, 0.75, 0.1635], ["In", 0.25, 0.5, 0.1635], ["Ga", 0.5, 0.25, 0.1635], ["In", 0.75, 0.0, 0.1635], ["Ga", 0.5, 0.75, 0.1635], ["In", 0.75, 0.5, 0.1635], ["As", 0.1151, 0.125, 0.1226], ["As", 0.385, 0.375, 0.1226], ["As", 0.1151, 0.625, 0.1226], ["As", 0.385, 0.875, 0.1226], ["As", 0.6151, 0.125, 0.1226], ["As", 0.885, 0.375, 0.1226], ["As", 0.6151, 0.625, 0.1226], ["As", 0.885, 0.875, 0.1226], ["Ga", 0.002, 0.997, 0.0829], ["In", 0.2545, 0.247, 0.0802], ["Ga", 0.9977, 0.5025, 0.0816], ["In", 0.2619, 0.7406, 0.0821], ["Ga", 0.4955, 0.0028, 0.084], ["In", 0.7531, 0.2476, 0.0831], ["Ga", 0.5015, 0.5038, 0.0808], ["In", 0.7593, 0.7383, 0.0806], ["As", 0.1175, 0.3801, 0.0417], ["As", 0.3896, 0.1172, 0.0403], ["As", 0.1404, 0.8871, 0.0463], ["As", 0.3916, 0.6298, 0.0349], ["As", 0.6287, 0.3832, 0.0438], ["As", 0.8851, 0.1184, 0.0421], ["As", 0.6098, 0.8731, 0.0461], ["As", 0.9062, 0.6332, 0.0376], ["Ga", 0.0017, 0.2479, 0.0049], ["In", 0.2526, 0.9956, 0.9942], ["Ga", 0.0677, 0.7848, 0.9946], ["In", 0.2407, 0.507, 0.9977], ["Ga", 0.518, 0.2479, 0.0086], ["In", 0.728, 0.007, 0.0064], ["Ga", 0.496, 0.7832, 0.9978], ["In", 0.7859, 0.484, 0.0031], ["O", 0.7158, 0.7689, 0.9058], ["O", 0.808, 0.2439, 0.9279], ["O", 0.2783, 0.0698, 0.8729], ["O", 0.0137, 0.2974, 0.6336], ["O", 0.8719, 0.43, 0.5303], ["O", 0.8973, 0.3361, 0.98], ["B", 0.677, 0.5078, 0.7059], ["O", 0.9267, 0.8332, 0.5556], ["O", 0.0411, 0.0049, 0.5575], ["O", 0.6485, 0.0842, 0.4885], ["B", 0.1032, 0.1615, 0.4529], ["O", 0.7718, 0.9137, 0.7071], ["B", 0.7826, 0.9027, 0.669], ["O", 0.0171, 0.8829, 0.8408], ["O", 0.2037, 0.776, 0.4674], ["B", 0.0074, 0.9034, 0.5701], ["O", 0.458, 0.0697, 0.4613], ["O", 0.5527, 0.0025, 0.9538], ["O", 0.058, 0.6768, 0.6087], ["O", 0.1767, 0.2476, 0.4584], ["O", 0.1476, 0.868, 0.7898], ["O", 0.6185, 0.0719, 0.421], ["O", 0.5372, 0.9065, 0.606], ["B", 0.4439, 0.9039, 0.5303], ["B", 0.7227, 0.2163, 0.9034], ["O", 0.2279, 0.8908, 0.8979], ["O", 0.0302, 0.4837, 0.6083], ["O", 0.1932, 0.1872, 0.5914], ["O", 0.1027, 0.149, 0.9841], ["Ti", 0.1495, 0.2222, 0.6375], ["B", 0.8909, 0.5029, 0.8522], ["O", 0.8307, 0.8856, 0.7667], ["Ti", 0.6798, 0.9411, 0.7629], ["B", 0.4542, 0.526, 0.5652], ["B", 0.1678, 0.1679, 0.9526], ["B", 0.7609, 0.3381, 0.8482], ["O", 0.1373, 0.2563, 0.9299], ["O", 0.5071, 0.1883, 0.7618], ["O", 0.1058, 0.0735, 0.6408], ["B", 0.0493, 0.4789, 0.8934], ["O", 0.6387, 0.1406, 0.9143], ["O", 0.7206, 0.2469, 0.8675], ["O", 0.0564, 0.7616, 0.5123], ["B", 0.6013, 0.3229, 0.6952], ["B", 0.9501, 0.7906, 0.8358], ["O", 0.0142, 0.1399, 0.477], ["B", 0.592, 0.8856, 0.639], ["B", 0.5404, 0.9985, 0.5829], ["B", 0.303, 0.8771, 0.7012], ["O", 0.8851, 0.8677, 0.6557], ["B", 0.094, 0.7707, 0.4761], ["O", 0.6986, 0.9274, 0.6447], ["B", 0.7764, 0.1906, 0.5383], ["B", 0.649, 0.1995, 0.4913], ["O", 0.5907, 0.546, 0.7283], ["O", 0.9653, 0.8531, 0.7165], ["B", 0.6135, 0.1788, 0.7469], ["O", 0.8656, 0.5452, 0.818], ["O", 0.1127, 0.1855, 0.8674], ["O", 0.2887, 0.0987, 0.7379], ["B", 0.679, 0.7993, 0.9406], ["O", 0.3332, 0.491, 0.6815], ["O", 0.7351, 0.345, 0.8117], ["B", 0.9093, 0.8347, 0.4444], ["Ti", 0.1507, 0.0369, 0.5937], ["O", 0.1453, 0.7172, 0.9144], ["O", 0.3995, 0.8846, 0.9707], ["B", 0.5728, 0.105, 0.4566], ["O", 0.1405, 0.0326, 0.8269], ["B", 0.2878, 0.0861, 0.7], ["B", 0.3568, 0.2838, 0.8433], ["O", 0.9465, 0.4722, 0.4522], ["O", 0.118, 0.0909, 0.4229], ["O", 0.9303, 0.8543, 0.9851], ["O", 0.4154, 0.3364, 0.9846], ["O", 0.2337, 0.3658, 0.647], ["Ti", 0.4958, 0.8139, 0.7801], ["O", 0.3085, 0.9825, 0.6843], ["O", 0.5159, 0.5316, 0.4643], ["B", 0.8628, 0.882, 0.7311], ["O", 0.2908, 0.7641, 0.6038], ["B", 0.7261, 0.4345, 0.7878], ["B", 0.8199, 0.4205, 0.5641], ["B", 0.9133, 0.1825, 0.4867], ["O", 0.4971, 0.2979, 0.6812], ["O", 0.6106, 0.8871, 0.8048], ["O", 0.8964, 0.934, 0.4276], ["O", 0.4069, 0.9069, 0.4279], ["O", 0.6525, 0.254, 0.7208], ["B", 0.4408, 0.7612, 0.6621], ["B", 0.9143, 0.6256, 0.7951], ["B", 0.0922, 0.5718, 0.6204], ["O", 0.3473, 0.4246, 0.4247], ["O", 0.6142, 0.2934, 0.5975], ["O", 0.9054, 0.8207, 0.9198], ["B", 0.7806, 0.7077, 0.4845], ["O", 0.9002, 0.6152, 0.7576], ["O", 0.6365, 0.5085, 0.7918], ["O", 0.7527, 0.882, 0.9586], ["B", 0.3978, 0.3909, 0.9516], ["O", 0.8546, 0.7735, 0.8578], ["O", 0.1584, 0.8663, 0.9594], ["B", 0.6439, 0.186, 0.5886], ["B", 0.3182, 0.8493, 0.5798], ["O", 0.7085, 0.4524, 0.5682], ["O", 0.4701, 0.2943, 0.8551], ["O", 0.0095, 0.7797, 0.449], ["O", 0.8737, 0.371, 0.5935], ["O", 0.3874, 0.8246, 0.5504], ["B", 0.5819, 0.5731, 0.7654], ["O", 0.1875, 0.5669, 0.6421], ["O", 0.3232, 0.4769, 0.9493], ["O", 0.8489, 0.2524, 0.4627], ["B", 0.9741, 0.3827, 0.612], ["B", 0.1784, 0.826, 0.9243], ["B", 0.1164, 0.2721, 0.8929], ["B", 0.6049, 0.1059, 0.9479], ["Ti", 0.8417, 0.4093, 0.4807], ["O", 0.2793, 0.9564, 0.585], ["O", 0.5553, 0.8776, 0.7393], ["B", 0.9477, 0.7659, 0.5259], ["O", 0.9725, 0.7157, 0.8081], ["O", 0.6359, 0.5947, 0.4208], ["O", 0.5069, 0.988, 0.5466], ["O", 0.1776, 0.5379, 0.4363], ["B", 0.617, 0.4023, 0.5845], ["O", 0.2406, 0.8618, 0.7325], ["O", 0.6821, 0.6507, 0.4846], ["O", 0.4591, 0.3542, 0.9206], ["O", 0.8754, 0.16, 0.522], ["O", 0.7097, 0.4607, 0.4653], ["B", 0.2474, 0.8667, 0.7703], ["B", 0.2784, 0.4941, 0.4475], ["O", 0.5162, 0.6604, 0.7768], ["O", 0.7474, 0.157, 0.5726], ["B", 0.8292, 0.5397, 0.7405], ["O", 0.8573, 0.7052, 0.5122], ["O", 0.0959, 0.5228, 0.9252], ["B", 0.6421, 0.5628, 0.4602], ["O", 0.5413, 0.8201, 0.6649], ["O", 0.064, 0.8744, 0.6029], ["O", 0.5909, 0.2374, 0.46], ["B", 0.9751, 0.8403, 0.6789], ["B", 0.249, 0.4794, 0.656], ["Ti", 0.3575, 0.2093, 0.7651], ["O", 0.3019, 0.3298, 0.8749], ["O", 0.5913, 0.7529, 0.9581], ["O", 0.4714, 0.5154, 0.5277], ["O", 0.3271, 0.3317, 0.7373], ["O", 0.6329, 0.1598, 0.9812], ["B", 0.3023, 0.9803, 0.8951], ["O", 0.4371, 0.6739, 0.6366], ["O", 0.0688, 0.7942, 0.663], ["O", 0.5192, 0.4639, 0.5888], ["B", 0.8696, 0.8529, 0.9543], ["O", 0.3111, 0.2405, 0.8128], ["O", 0.3495, 0.861, 0.7883], ["O", 0.5705, 0.1012, 0.5971], ["B", 0.1754, 0.0955, 0.8563], ["O", 0.7452, 0.425, 0.9513], ["O", 0.7961, 0.4398, 0.7575], ["O", 0.4104, 0.9726, 0.9097], ["O", 0.8282, 0.4158, 0.8663], ["O", 0.66, 0.4173, 0.6834], ["B", 0.0669, 0.7789, 0.6251], ["O", 0.3231, 0.5236, 0.4818], ["O", 0.434, 0.8912, 0.4927], ["O", 0.6824, 0.0939, 0.7583], ["B", 0.1194, 0.6293, 0.9373], ["B", 0.1042, 0.9255, 0.819], ["O", 0.7814, 0.5641, 0.7069], ["O", 0.0676, 0.3721, 0.8815], ["B", 0.4158, 0.3321, 0.8873], ["B", 0.8254, 0.7895, 0.8933], ["O", 0.1198, 0.6419, 0.976], ["O", 0.2583, 0.0994, 0.9483], ["O", 0.3524, 0.7848, 0.6848], ["B", 0.8159, 0.3349, 0.9514], ["O", 0.2726, 0.1828, 0.6782], ["O", 0.6995, 0.2606, 0.5186], ["B", 0.4348, 0.5236, 0.4924], ["Ti", 0.3502, 0.3351, 0.6876], ["O", 0.3719, 0.5963, 0.5788], ["B", 0.4311, 0.9566, 0.4623], ["B", 0.4519, 0.9512, 0.9435], ["O", 0.8056, 0.7767, 0.4532], ["B", 0.3665, 0.6739, 0.6068], ["O", 0.9774, 0.5468, 0.873]]}, "structure_after_r2scan": {"lattice_angstrom": [[11.782, 0.0, 0.0], [0.0, 11.782, 0.0], [0.0, 0.0, 36.037]], "sites_fractional": [["Ga", 0.0049, 0.0048, 0.3999], ["In", 0.2636, 0.2612, 0.4105], ["Ga", 0.0393, 0.4975, 0.4123], ["In", 0.2638, 0.7756, 0.4157], ["Ga", 0.4994, 0.9952, 0.3938], ["In", 0.7199, 0.2226, 0.4117], ["Ga", 0.4892, 0.504, 0.4085], ["In", 0.7304, 0.7232, 0.3984], ["As", 0.1165, 0.3644, 0.3669], ["As", 0.3808, 0.1349, 0.3648], ["As", 0.1203, 0.8674, 0.3669], ["As", 0.3793, 0.6384, 0.3701], ["As", 0.609, 0.3711, 0.3703], ["As", 0.8796, 0.1364, 0.3674], ["As", 0.6175, 0.8661, 0.3601], ["As", 0.9042, 0.62, 0.37], ["Ga", 0.9978, 0.2514, 0.3258], ["In", 0.2472, 0.9993, 0.3268], ["Ga", 0.0011, 0.7481, 0.3264], ["In", 0.2489, 0.5019, 0.3291], ["Ga", 0.5024, 0.2533, 0.3257], ["In", 0.7559, 0.005, 0.326], ["Ga", 0.4937, 0.7443, 0.3246], ["In", 0.7537, 0.4979, 0.3299], ["As", 0.1151, 0.125, 0.2861], ["As", 0.385, 0.375, 0.2861], ["As", 0.1151, 0.625, 0.2861], ["As", 0.385, 0.875, 0.2861], ["As", 0.6151, 0.125, 0.2861], ["As", 0.885, 0.375, 0.2861], ["As", 0.6151, 0.625, 0.2861], ["As", 0.885, 0.875, 0.2861], ["Ga", 0.0, 0.0, 0.2452], ["In", 0.25, 0.25, 0.2452], ["Ga", 0.0, 0.5, 0.2452], ["In", 0.25, 0.75, 0.2452], ["Ga", 0.5, 0.0, 0.2452], ["In", 0.75, 0.25, 0.2452], ["Ga", 0.5, 0.5, 0.2452], ["In", 0.75, 0.75, 0.2452], ["As", 0.1151, 0.375, 0.2043], ["As", 0.385, 0.125, 0.2043], ["As", 0.1151, 0.875, 0.2043], ["As", 0.385, 0.625, 0.2043], ["As", 0.6151, 0.375, 0.2043], ["As", 0.885, 0.125, 0.2043], ["As", 0.6151, 0.875, 0.2043], ["As", 0.885, 0.625, 0.2043], ["Ga", 0.0, 0.25, 0.1635], ["In", 0.25, 0.0, 0.1635], ["Ga", 0.0, 0.75, 0.1635], ["In", 0.25, 0.5, 0.1635], ["Ga", 0.5, 0.25, 0.1635], ["In", 0.75, 0.0, 0.1635], ["Ga", 0.5, 0.75, 0.1635], ["In", 0.75, 0.5, 0.1635], ["As", 0.1151, 0.125, 0.1226], ["As", 0.385, 0.375, 0.1226], ["As", 0.1151, 0.625, 0.1226], ["As", 0.385, 0.875, 0.1226], ["As", 0.6151, 0.125, 0.1226], ["As", 0.885, 0.375, 0.1226], ["As", 0.6151, 0.625, 0.1226], ["As", 0.885, 0.875, 0.1226], ["Ga", 0.0016, 0.9968, 0.0835], ["In", 0.2549, 0.2458, 0.0803], ["Ga", 0.9979, 0.5021, 0.0813], ["In", 0.2597, 0.742, 0.0821], ["Ga", 0.4954, 0.0019, 0.0837], ["In", 0.7507, 0.2497, 0.0833], ["Ga", 0.5005, 0.503, 0.0809], ["In", 0.7579, 0.7397, 0.0804], ["As", 0.1158, 0.3774, 0.0417], ["As", 0.3819, 0.1097, 0.0401], ["As", 0.1299, 0.881, 0.046], ["As", 0.3872, 0.627, 0.0351], ["As", 0.6249, 0.3815, 0.043], ["As", 0.8833, 0.1175, 0.0434], ["As", 0.6058, 0.8697, 0.0455], ["As", 0.9022, 0.6312, 0.0367], ["Ga", 0.9987, 0.2449, 0.006], ["In", 0.2377, 0.9894, 0.9937], ["Ga", 0.0515, 0.7759, 0.9951], ["In", 0.237, 0.5042, 0.9975], ["Ga", 0.5127, 0.2405, 0.0103], ["In", 0.7317, 0.0017, 0.0078], ["Ga", 0.4842, 0.7819, 0.9982], ["In", 0.7823, 0.48, 0.002], ["O", 0.6963, 0.761, 0.9054], ["O", 0.8043, 0.2296, 0.9308], ["O", 0.268, 0.0574, 0.8713], ["O", 0.9888, 0.305, 0.6357], ["O", 0.8638, 0.431, 0.5285], ["O", 0.8928, 0.3322, 0.9809], ["B", 0.6495, 0.4667, 0.7088], ["O", 0.912, 0.8255, 0.555], ["O", 0.0109, 0.0046, 0.561], ["O", 0.6349, 0.086, 0.4883], ["B", 0.0993, 0.1594, 0.4529], ["O", 0.7386, 0.8829, 0.7039], ["B", 0.7553, 0.8828, 0.666], ["O", 0.9978, 0.862, 0.8428], ["O", 0.1976, 0.7774, 0.4675], ["B", 0.9861, 0.898, 0.5716], ["O", 0.4489, 0.0722, 0.4579], ["O", 0.5323, 0.0004, 0.9565], ["O", 0.0468, 0.6668, 0.6055], ["O", 0.1721, 0.246, 0.4585], ["O", 0.1316, 0.8458, 0.7936], ["O", 0.6154, 0.0702, 0.4205], ["O", 0.5102, 0.9212, 0.6041], ["B", 0.4177, 0.9168, 0.5288], ["B", 0.7221, 0.1964, 0.906], ["O", 0.2141, 0.8839, 0.8984], ["O", 0.0426, 0.4691, 0.6015], ["O", 0.1631, 0.1917, 0.5944], ["O", 0.0983, 0.1446, 0.9849], ["Ti", 0.1206, 0.2234, 0.6406], ["B", 0.8796, 0.4853, 0.853], ["O", 0.7941, 0.8519, 0.7641], ["Ti", 0.6403, 0.8943, 0.7611], ["B", 0.4478, 0.5416, 0.5641], ["B", 0.1578, 0.1611, 0.952], ["B", 0.7647, 0.3097, 0.8496], ["O", 0.1221, 0.2471, 0.9293], ["O", 0.4971, 0.2011, 0.7628], ["O", 0.0743, 0.0747, 0.6427], ["B", 0.0416, 0.4698, 0.893], ["O", 0.6374, 0.1221, 0.9168], ["O", 0.7233, 0.2207, 0.8694], ["O", 0.0494, 0.7645, 0.5123], ["B", 0.5785, 0.2869, 0.6919], ["B", 0.9308, 0.7701, 0.8366], ["O", 0.0086, 0.138, 0.4764], ["B", 0.5622, 0.8968, 0.6371], ["B", 0.5191, 0.0112, 0.5803], ["B", 0.2702, 0.8794, 0.7027], ["O", 0.8592, 0.8493, 0.6532], ["B", 0.0879, 0.7704, 0.476], ["O", 0.6759, 0.9151, 0.641], ["B", 0.7679, 0.1943, 0.5365], ["B", 0.6391, 0.2012, 0.4899], ["O", 0.5631, 0.4817, 0.7338], ["O", 0.9315, 0.8235, 0.7147], ["B", 0.5813, 0.148, 0.7428], ["O", 0.8519, 0.5239, 0.8184], ["O", 0.1045, 0.1761, 0.8666], ["O", 0.2839, 0.1007, 0.7396], ["B", 0.6615, 0.7942, 0.9401], ["O", 0.3307, 0.4872, 0.677], ["O", 0.7512, 0.3075, 0.8122], ["B", 0.9047, 0.8323, 0.444], ["Ti", 0.122, 0.0408, 0.596], ["O", 0.1326, 0.7096, 0.914], ["O", 0.3828, 0.8791, 0.9714], ["B", 0.5648, 0.1062, 0.4552], ["O", 0.1198, 0.0137, 0.8294], ["B", 0.264, 0.0883, 0.7021], ["B", 0.3476, 0.2688, 0.846], ["O", 0.9463, 0.4722, 0.4517], ["O", 0.1162, 0.0878, 0.4232], ["O", 0.916, 0.8531, 0.9845], ["O", 0.4083, 0.331, 0.9874], ["O", 0.2123, 0.3646, 0.6493], ["Ti", 0.4698, 0.7514, 0.7799], ["O", 0.2754, 0.9844, 0.6856], ["O", 0.513, 0.5276, 0.4633], ["B", 0.8272, 0.8505, 0.7284], ["O", 0.2758, 0.7744, 0.6043], ["B", 0.7284, 0.3957, 0.7891], ["B", 0.8104, 0.4288, 0.5621], ["B", 0.9074, 0.1811, 0.4857], ["O", 0.4696, 0.2766, 0.6795], ["O", 0.5724, 0.8438, 0.8033], ["O", 0.8938, 0.9329, 0.4279], ["O", 0.4031, 0.9048, 0.4261], ["O", 0.6268, 0.2021, 0.7126], ["B", 0.4109, 0.7766, 0.6633], ["B", 0.8917, 0.6076, 0.7952], ["B", 0.0927, 0.5638, 0.6144], ["O", 0.3418, 0.4251, 0.4238], ["O", 0.6022, 0.3039, 0.5945], ["O", 0.8879, 0.7963, 0.9211], ["B", 0.7758, 0.7039, 0.4832], ["O", 0.8694, 0.5979, 0.7579], ["O", 0.6332, 0.4614, 0.7955], ["O", 0.7377, 0.874, 0.9579], ["B", 0.3903, 0.3785, 0.9534], ["O", 0.8364, 0.7515, 0.8585], ["O", 0.1403, 0.8589, 0.9592], ["B", 0.633, 0.1964, 0.5859], ["B", 0.2954, 0.8623, 0.5806], ["O", 0.6987, 0.4615, 0.5651], ["O", 0.4613, 0.2754, 0.8575], ["O", 0.0036, 0.775, 0.4487], ["O", 0.8614, 0.3873, 0.5933], ["O", 0.3556, 0.8425, 0.5489], ["B", 0.5636, 0.5151, 0.7707], ["O", 0.1908, 0.5651, 0.6352], ["O", 0.3159, 0.4643, 0.9491], ["O", 0.8459, 0.2518, 0.4612], ["B", 0.9646, 0.3864, 0.6102], ["B", 0.1632, 0.8187, 0.9245], ["B", 0.1094, 0.2634, 0.8919], ["B", 0.5961, 0.0961, 0.9505], ["Ti", 0.8387, 0.4087, 0.4787], ["O", 0.2551, 0.9676, 0.588], ["O", 0.5386, 0.7991, 0.7383], ["B", 0.94, 0.7613, 0.5251], ["O", 0.9494, 0.6995, 0.8073], ["O", 0.6292, 0.5963, 0.4193], ["O", 0.4824, 0.0007, 0.5444], ["O", 0.1754, 0.5453, 0.4333], ["B", 0.6075, 0.4136, 0.582], ["O", 0.2062, 0.8684, 0.734], ["O", 0.677, 0.6474, 0.4833], ["O", 0.4518, 0.3346, 0.9233], ["O", 0.8665, 0.1597, 0.5207], ["O", 0.7083, 0.4604, 0.4618], ["B", 0.2222, 0.8402, 0.7702], ["B", 0.2746, 0.4992, 0.4453], ["O", 0.4935, 0.5983, 0.7828], ["O", 0.7383, 0.167, 0.5714], ["B", 0.8044, 0.5156, 0.7417], ["O", 0.854, 0.6969, 0.5104], ["O", 0.0874, 0.5149, 0.9246], ["B", 0.6378, 0.5611, 0.4583], ["O", 0.4996, 0.8515, 0.665], ["O", 0.0452, 0.8662, 0.6035], ["O", 0.5846, 0.2379, 0.4577], ["B", 0.9457, 0.8174, 0.677], ["B", 0.2433, 0.4772, 0.6526], ["Ti", 0.3465, 0.2155, 0.7662], ["O", 0.2937, 0.3107, 0.8782], ["O", 0.5723, 0.7503, 0.9573], ["O", 0.4624, 0.5284, 0.5266], ["O", 0.3077, 0.3352, 0.7381], ["O", 0.6277, 0.1515, 0.983], ["B", 0.2907, 0.9708, 0.895], ["O", 0.4192, 0.6876, 0.6383], ["O", 0.0419, 0.7742, 0.6617], ["O", 0.5117, 0.4777, 0.5874], ["B", 0.8532, 0.841, 0.9542], ["O", 0.3002, 0.2347, 0.8144], ["O", 0.3252, 0.8039, 0.783], ["O", 0.5583, 0.112, 0.5933], ["B", 0.1626, 0.0819, 0.8563], ["O", 0.7405, 0.4149, 0.9506], ["O", 0.7911, 0.4096, 0.7574], ["O", 0.3986, 0.9631, 0.9097], ["O", 0.8213, 0.3956, 0.8675], ["O", 0.6424, 0.3816, 0.6836], ["B", 0.0481, 0.767, 0.6237], ["O", 0.3193, 0.533, 0.4791], ["O", 0.4129, 0.8988, 0.4913], ["O", 0.6176, 0.0443, 0.7535], ["B", 0.1088, 0.6217, 0.9371], ["B", 0.0859, 0.9058, 0.8218], ["O", 0.7438, 0.5384, 0.7103], ["O", 0.0656, 0.3652, 0.8799], ["B", 0.408, 0.312, 0.8901], ["B", 0.8075, 0.7712, 0.894], ["O", 0.1118, 0.6343, 0.9757], ["O", 0.247, 0.0911, 0.9468], ["O", 0.3217, 0.7872, 0.6871], ["B", 0.8112, 0.3251, 0.9524], ["O", 0.2402, 0.1844, 0.6813], ["O", 0.6922, 0.2634, 0.5162], ["B", 0.4299, 0.5302, 0.4908], ["Ti", 0.3298, 0.3327, 0.6885], ["O", 0.3688, 0.6154, 0.5777], ["B", 0.42, 0.9594, 0.46], ["B", 0.4361, 0.9457, 0.9444], ["O", 0.7998, 0.7759, 0.4526], ["B", 0.3544, 0.6866, 0.6071], ["O", 0.9643, 0.5341, 0.8734]]}, "definitions": "The barrier for holes is the channel's valence edge less the insulator's, and that for electrons is the insulator's conduction edge less the channel's. By our own rule, the glass's valence edge passes over one filled level for every 20 anions, which in oxides usually puts it 0.2 to 0.7 eV under the highest, and with nitrogen can put it further. Its conduction edge passes over up to as many empty levels that are spread over fewer than ten atoms.", "run_times": ["r²SCAN and HSE06 on the channel's crystal in our DFT code (8 atoms): 279 s on 16 vCPUs (AMD EPYC).", "melt, quench and vibrations of the glass with PET-MAD, 6 runs (130 atoms): 2,050 to 2,421 s each on 4 vCPUs (Intel Xeon).", "r²SCAN relaxation of the glass in our DFT code, 6 runs (130 atoms): 234 to 874 s each on 16 vCPUs (AMD EPYC).", "levels of the glass in our DFT code, once with HSE06 and twice with dielectric-dependent PBE0, 6 runs (130 atoms): 256 to 439 s each on 16 vCPUs (AMD EPYC).", "melt and quench of the insulator on the channel with PET-MAD, 10 runs (276 atoms): 1,134 to 2,236 s each on 16 vCPUs (AMD EPYC).", "r²SCAN relaxation of the stack in our DFT code, 10 runs (276 atoms): 348 to 703 s each on 16 vCPUs (AMD EPYC, Intel Xeon)."]}